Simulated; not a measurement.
{"formula": "GaAl4", "space_group": "I4/mmm", "property": "orbital make-up of the electronic states", "method": {"name": "r²SCAN, with Löwdin's projections of the states", "program": "our DFT code", "known_error": "In our tests on 61 crystals, our DFT code and VASP agreed within 0.05 eV on a centre and 1 point on a share nine times in ten, but another choice of orbitals often changes a share by 10 to 60% of itself, and typically moves a centre by 0.1 eV, or by 0.3 for an early metal's d and 0.7 for a metal's p."}, "notes": ["Our DFT code projects the states on free atoms' orbitals, made orthogonal by Löwdin's method, and our own script averages over energy, so counts and shares are approximate.", "A shell's centre is the mean energy of the middle 80% of its filled states, over all its element's atoms, and its marks are the means around their 10% and 90% points. Its count includes its share of the bonds, so a formally empty shell has one too.", "Energies are from the Fermi level, and states are counted down to −17 eV. A shell may have gaps between its marks, so its centre is a mean and needn't be a level. Weight in a distant band can pull a mark far out, and the centre too.", "Densities of states are of both spins, and are converged to about 5%, except beside narrow peaks and in dips. Those at the Fermi level are averaged over about 0.1 eV, so beside a steep edge they take in its tail.", "The rest of the states lies in shells that aren't named, such as most elements' outer s, or in no orbital, as between the atoms."], "values": {"filled_shells": {"Ga 4s": {"electrons_per_atom": 1.2, "centre_eV": -5.67, "lower_mark_eV": -10.6, "upper_mark_eV": -1.0}, "Ga 4p": {"electrons_per_atom": 2.0, "centre_eV": -4.49, "lower_mark_eV": -9.5, "upper_mark_eV": -0.8}, "Al 3p": {"electrons_per_atom": 2.0, "centre_eV": -4.6, "lower_mark_eV": -9.3, "upper_mark_eV": -0.9}}, "states_at_the_fermi_level_per_eV_per_atom": 0.38, "mean_states_per_eV_per_atom_in_ranges_from_the_fermi_level": {"−1.5 to 0 eV": 0.35, "−0.3 to 0 eV": 0.36, "0 to 0.3 eV": 0.35, "0 to 1.5 eV": 0.38}, "shares_at_the_fermi_level_percent": {"Al 3p": 51, "Ga 4p": 14, "Ga 4s": 7, "the rest": 29}, "states_at_the_fermi_level_per_eV_per_atom_of_its_element": {"Ga 4s": 0.13, "Ga 4p": 0.26, "Al 3p": 0.24}}, "structure": {"cell": {"a": 2.865, "c": 19.669}, "sites": [["Ga", "2a", 0, 0, 0], ["Al", "4e", 0, 0, 0.2004], ["Al", "4e", 0, 0, 0.3984]], "relaxed_in": "r²SCAN", "starting_structure": "a calculated one from the Alexandria database"}, "ground_state": {"method": "r²SCAN", "program": "our DFT code", "energy_above_hull_meV_per_atom": 37, "magnetic_order": "none"}, "notes_on_the_results": {"notes": ["Within 1.5 eV of the Fermi level the density of states, per eV and atom and averaged over about 0.1 eV, is highest (0.40) at +1.25 eV. Within 1.5 eV of the Fermi level it is lowest (0.32) at −1.40 eV."]}, "run_times": {"this_property": ["Our DFT code, r²SCAN single point with density of states (5 atoms, 12×12×12 k-mesh, 23×23×23 k-mesh for the density of states): 10 s on 16 vCPUs (AMD EPYC)."]}}